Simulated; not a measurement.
{"formula": "Y3Ir2PdAl3", "space_group": "P-62m", "property": "optical response and colour of a metal", "method": {"name": "r²SCAN", "program": "dft", "known_error": "In our tests on 21 metals, its reflectance near 633 nm missed the measured one by 4 percentage points in the median, but by 19 to 28 in copper, TiN and AuAl₂, and in an earlier test by 38 in VN."}, "notes": ["The spectrum is that of independent particles, without local fields or spin–orbit coupling. The free electrons' damping isn't calculated, but taken as 0.1 eV. The transitions between bands are smeared by 0.1 eV, and their lifetimes, which would smooth peaks and dips, are left out.", "A reflectance is a flat surface's at normal incidence, and the colour is that of its mirror reflection in daylight. They and ε are means over polarisations. The film is free-standing and has that mean ε, and the sunlight is AM1.5G. The sphere is far smaller than the wavelength, and a value for a range is a mean over photon energy. The dip is the lowest clear local minimum from 390 to 750 nm, and its place is only rough.", "The lowest plasmon is taken as the first energy at which ε₁ rises through zero with an ε₂ under 2, or under 5 if that zero is sharp. The strongest peak of energy loss can lie far higher. Over 8 eV ε₁ often grazes zero, so the plasmon can be many eV wide, and another zero could have counted. Its energy hasn't been tested against measurement."], "values": {"unscreened_plasma_energy_of_free_electrons_eV": 3.96, "least_unscreened_plasma_energy_over_polarisations_eV": 2.83, "polarisation_of_plasmon_and_onset": "along c", "lowest_plasmon_eV": 15.3, "interband_onset_eV": null, "reflectance_percent": {"450 nm": 53, "550 nm": 48, "633 nm": 54, "650 nm": 56}, "permittivity_at_633_nm": {"ε1": -2.3, "ε2": 13}, "dip_in_reflectance": {"wavelength_nm": 580, "reflectance_percent": 43}, "interband_ε2": {"0.5 eV": 76, "0.75 eV": 48, "1 eV": 43, "1.25 eV": 24, "1.5 eV": 21, "2 eV": 12, "3 eV": 17, "5 eV": 7.4}, "plasmonic_quality_−ε1/ε2_at_633_nm": 0.17, "colour_CIELAB": {"L*": 75, "a*": 2, "b*": -4, "C*": 5}, "sunlight_absorbed_by_an_opaque_piece_percent": 40, "daylight_through_a_10_nm_film_percent": 27, "width_of_hyperbolic_range_eV": 0.0, "absorption_of_a_small_sphere_in_water_um2_per_um3": {"400 to 700 nm": 14, "700 to 1350 nm": 6.1}, "mean_interband_ε2_from_800_to_2500_nm": 40}, "structure": {"cell": {"a": 7.062, "c": 4.013}, "sites": [["Y", "3f", 0.4169, 0, 0], ["Ir", "2d", "1/3", "2/3", 0.5], ["Pd", "1a", 0, 0, 0], ["Al", "3g", 0.7543, 0, 0.5]], "relaxed_in": "r²SCAN", "starting_structure": "a calculated one from the Open Quantum Materials Database"}, "ground_state": {"method": "r²SCAN", "program": "dft", "energy_above_hull_meV_per_atom": 48, "magnetic_order": "none"}, "notes_on_the_results": {"notes": ["The free electrons' plasma energy is 3.96 eV (2.8 across c and 5.6 along c). The plasmon is given for light polarised along c, where the crystal conducts best. That polarisation's ε₁ first rises through zero at 1.49 eV, but with an ε₂ of 8.7 that is too damped to count as a plasmon. The lowest zero that is sharp, or has little loss, is the plasmon at 15.30 eV.", "Up to 8 eV, the mean ε₂ of the transitions between bands has a local peak of 20 at 2.8 eV. For light polarised along c, the ε₂ of the transitions between bands is already over 1 at 0.3 eV, the lowest energy that is looked at, so no onset is given. A clear window, in which it stays under 1 just above the plasmon, is looked for only where the plasmon lies under 5 eV.", "At 633 nm, by axis, ε is −7.3 + 14i across c and 7.8 + 13i along c. Depending on the polarisation, it reflects 61% across c and 41% along c, a contrast of 19 points by the unrounded values.", "Between 0.5 and 5 eV, a small sphere of it in water absorbs with its most prominent peak at 2.07 eV, where its cross-section for each volume is 16 μm² per μm³ and ε is −2.2 + 11i for the polarisation that absorbs most. By 5 eV that cross-section has risen further, to 70. The sphere's plasmon needs ε₁ near −3.5 and a small ε₂.", "From 1.49 eV to 2.10 eV, ε₁ is negative for one polarisation and positive for another, and that is the widest of several such stretches. But to count as hyperbolic it has to be larger in size than ε₂ in both, and no such range is 0.05 eV wide. Within that stretch it comes nearest at 1.93 eV, where ε is −8.2 + 15i across c and 7.3 + 13i along c."]}, "run_times": {"this_property": ["r²SCAN single point with independent-particle optics (9 atoms, 396 k-points, 130 bands, k·p interpolation between the k-points): 93 s on 4 vCPUs (AMD EPYC)."]}}